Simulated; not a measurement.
{"formula": "HfGeO4", "space_group": "I4_1/amd", "property": "lattice thermal conductivity", "of": {"temperature_K": 300}, "method": {"name": "the phonons' Boltzmann equation with three-phonon, four-phonon and isotope scattering, and wave-like tunnelling between branches, on forces from r²SCAN", "program": "The DFT code, phono3py 4.13 and FourPhonon 1.3, with our own scripts for the force constants", "known_error": "In our test of r²SCAN near 300 K on 44 crystals that are bonded in three dimensions, it lay typically 13% above single crystals' measured values and 50% above polycrystals', and one in ten was off by a factor of 2."}, "notes": ["The crystal is taken as perfectly ordered, and any mixing of its elements on one kind of site, as in a solid solution, would usually lower the conductivity, and greatly if their masses differ widely.", "The conductivity is a mean over directions, for the perfect lattice as it is at 0 K, whether or not that survives to this temperature.", "The force constants were fitted to the forces in 76 randomly displaced supercells, with Born charges found by perturbation theory with r²SCAN.", "The strongest bonds set the cubic forces' share, which says little of a loosely held atom.", "The carriers' medians are weighted by the heat that each mode carries, and that of the free path needn't be the product of the other two. These medians follow whichever modes still carry the heat, so more scattering can raise them.", "Branches are counted from the lowest at each wavevector.", "The phonons' mesh has 686 wavevectors, and a listed mode's share of the heat is that of all its equivalent wavevectors together. The modes nearest Γ also stand for the longer waves that the mesh misses, so their shares, and those of the lowest frequencies, depend on the mesh.", "Tunnelling between branches is in the conductivity, and is left out of the shares of the heat and of the medians.", "The grains' walls are taken to scatter every phonon. The values by axis within one grain have the bulk crystal's tunnelling.", "Wavevectors q are in the reciprocal axes of the conventional cell.", "The values leave out spin–orbit coupling.", "The remaining notes are on the crystal's structure and ground state.", "The gap in r²SCAN is typically 20 to 30% too narrow, by our tests."], "caution": "The crystal's structure or ground state is in some doubt; see the notes after the results.", "values": {"conductivity_W_per_m_K": 13, "conductivity_by_axis_W_per_m_K": {"a": 12, "b": 12, "c": 14}, "isotopically_pure_conductivity_W_per_m_K": 13, "conductivity_in_100_nm_grains_W_per_m_K": 8.0, "conductivity_by_axis_within_one_100_nm_grain_W_per_m_K": {"a": 7.7, "b": 7.7, "c": 8.7}, "frequency_below_which_heat_is_carried_in_100_nm_grains_cm-1": {"50%": 97, "90%": 270}, "percent_of_heat_by_the_lowest_three_branches_in_100_nm_grains": 64, "lattice_thermal_diffusivity_mm2_per_s": 5.0, "isochoric_heat_capacity_MJ_per_m3_K": 2.6, "heat_carriers": {"median_free_path_nm": 50, "median_speed_km_per_s": 3.2, "median_lifetime_ps": 14, "percent_of_heat_capacity_that_carries_half_the_heat": 1.4}, "frequency_below_which_heat_is_carried_cm-1": {"50%": 75, "90%": 206}, "percent_of_heat_by_frequency_cm-1": {"0 to 50": 23, "50 to 100": 45, "100 to 150": 13, "150 to 200": 8, "200 to 250": 4, "250 to 300": 2, "300 to 350": 1, "over 350": 4}, "percent_of_heat_by_branch": {"1": 35, "2": 24, "3": 19, "4": 1, "5": 4, "6": 2, "7 to 36": 16}, "modes_that_carry_the_most_heat": [{"branch": 1, "at": "q = (1/7, 0, 0)", "equivalent_wavevectors": 4, "frequency_cm-1": 17, "speed_km_per_s": 2.4, "lifetime_ps": 330, "percent_of_heat": 4.5}, {"branch": 1, "at": "q = (1/7, 0, 1/7)", "equivalent_wavevectors": 8, "frequency_cm-1": 32, "speed_km_per_s": 3.1, "lifetime_ps": 82, "percent_of_heat": 3.6}, {"branch": 3, "at": "q = (1/7, 0, 1/7)", "equivalent_wavevectors": 8, "frequency_cm-1": 73, "speed_km_per_s": 6.7, "lifetime_ps": 17, "percent_of_heat": 3.4}, {"branch": 3, "at": "q = (1/7, 0, 0)", "equivalent_wavevectors": 4, "frequency_cm-1": 51, "speed_km_per_s": 6.8, "lifetime_ps": 26, "percent_of_heat": 3.0}, {"branch": 2, "at": "q = (1/7, 0, 0)", "equivalent_wavevectors": 4, "frequency_cm-1": 25, "speed_km_per_s": 3.5, "lifetime_ps": 90, "percent_of_heat": 2.7}, {"branch": 2, "at": "q = (1/7, 0, 1/7)", "equivalent_wavevectors": 8, "frequency_cm-1": 45, "speed_km_per_s": 4.2, "lifetime_ps": 31, "percent_of_heat": 2.3}, {"branch": 3, "at": "q = (1/7, 1/7, 1/7)", "equivalent_wavevectors": 8, "frequency_cm-1": 82, "speed_km_per_s": 6.1, "lifetime_ps": 15, "percent_of_heat": 2.1}, {"branch": 3, "at": "q = (0, 0, 1/7)", "equivalent_wavevectors": 2, "frequency_cm-1": 60, "speed_km_per_s": 7.6, "lifetime_ps": 27, "percent_of_heat": 2.0}], "heat_capacity_weighted_anharmonic_linewidth_percent_of_frequency": 1.4, "cubic_forces_at_classical_thermal_displacements_percent_of_harmonic": 13, "four_phonon_percent_of_heat_carrying_phonons_scattering": 4, "tunnelling_percent_of_conductivity": 3}, "structure": {"origin_choice": 2, "cell": {"a": 6.671, "c": 6.258}, "sites": [["Hf", "4a", 0, 0.75, 0.125], ["Ge", "4b", 0, 0.25, 0.375], ["O", "16h", 0, 0.0624, 0.1814]], "relaxed_in": "r²SCAN", "starting_structure": "a calculated one from the Open Quantum Materials Database"}, "ground_state": {"method": "r²SCAN", "program": "dft", "energy_above_hull_meV_per_atom": 20, "magnetic_order": "none"}, "notes_on_the_results": {"notes": ["The conductivity would be 4% higher without four-phonon scattering, and 1% higher in the relaxation-time approximation.", "Our own correction for the longest sound waves, which phono3py's mesh samples poorly, gives 13% of the conductivity.", "Tunnelling isn't calculated again for the mean values without four-phonon scattering, with one isotope of each element and in grains, but is held at 0.37 W/(m K).", "By the fitted force constants, the lowest optical mode at Γ is 115 cm⁻¹, moving the atoms mostly perpendicular to c, with 100% of its kinetic energy on O; and the lowest mode of the waves that double the cell, at the zone-boundary point q = (0, 0, 1), is 74 cm⁻¹, moving the atoms mostly perpendicular to c, with 67% of its kinetic energy on Hf, 23% on Ge and 10% on O.", "A separate calculation of its harmonic spectrum, by frozen waves, found no imaginary mode at its own wavevectors.", "The remaining notes are on the crystal's structure and ground state.", "The crystal lies 20 meV per atom above another structure of this formula, a measured one (COD 1001684) in space group I4_1/a."]}, "run_times": {"this_property": ["Drawing of randomly displaced supercells: 2 s on 4 vCPUs (Intel Xeon).", "r²SCAN single point, 42 runs: from 11 s (48 atoms, 4 k-points) to 39 s (48 atoms, 2×2×2 k-mesh) on 4 vCPUs (AMD EPYC), summing to 18 min.", "r²SCAN single point, 38 runs: from 12 s to 28 s (both of those: 60 atoms, 2×2×2 k-mesh) on 16 vCPUs, summing to 10 min.", "r²SCAN DFPT permittivity and Born charges with their ground state (12 atoms, 4×4×4 k-mesh, further k-points of its own for the field's response): 19 s on 4 vCPUs (AMD EPYC).", "phono3py and FourPhonon, phonon Boltzmann transport with three-phonon scattering and randomly sampled four-phonon processes, after a fit of force constants to given forces (12 atoms, 686 three-phonon q-points): 2.6 min on 16 vCPUs (Intel Xeon).", "Together these used 4.6 vCPU-hours."]}}